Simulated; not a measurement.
{"material": "amorphous Al₆₈Si₃₂ oxide", "family": "silicate glasses and oxynitrides", "design": {"base": "Al", "second": "Si", "second_percent": 32, "third": null, "third_percent": 0, "fourth": null, "fourth_percent": 0, "nitrogen": 0}, "nominal_atomic_percent": {"Al": 25.56, "O": 62.41, "Si": 12.03}, "method": "One cell of this glass, which learned potentials quenched from the melt and DFT then relaxed. One cell's values scatter about the glass's. Springs kept the hot anions from pairing. So fast a quench leaves more disorder than a real glass has, and the composition may really crystallise or unmix. VASP then calculated the cells in r²SCAN+rVV10 at one k-point, without spin. A cell counts as relaxed if no force is over 0.15 eV/Å. A learned potential proposes how the ions follow a strain or a field, and directions in which it slides are pinned. That can leave one cell's modulus a fifth too high. The moduli are Voigt's averages, an upper bound. Neighbours are counted within 1.32 times the cation's usual distance to its three nearest anions, and their means are over the cations. The mean bond length averages each kind of bond's median. The formation energy is from the elements' crystals and molecules, whose runs had their own cutoff and k-meshes, with no correction. The electrons' responses are plain r²SCAN's. The spectrum is of independent electrons on a finer mesh, with the empty bands raised by HSE06's shift. Tauc's line is fitted where α is 30,000 to 200,000 per cm, and no gap is given where it ends well below the cells' lowest transitions. The index is at 633 nm, from ε∞ in a finite field, with that spectrum's dispersion.", "check_against_measurements": {"summary": "Against measurements on dense films and bulk glasses of oxides and oxynitrides, this method's mean error, and its root-mean-square error in a change, were: density 1% low and 5% (45 cases); Young's modulus 18% low and 21% (29 cases); index 1% high and 3% (34 cases); dielectric constant κ 3% low and 37% (76 cases); Tauc gap 13% low and 23% (31 cases, and 1 with no value). Over amorphous materials of all sorts, they were 1% high and 2% for 50 bond lengths, and 1% high and 13% for 53 coordination numbers. No formation energy or thermal conductivity was compared.", "properties": {"density": {"bar": "met", "least_change_taken_as_resolved": "12%"}, "Young's modulus": {"bar": "missed, with an error in a change of 21% (23% among films), against a bar of 11% and 64% for predicting no change", "least_change_taken_as_resolved": "26%"}, "refractive index": {"bar": "missed, with an error in a change of 4.1% among films, against a bar of 3.5% and 19% for predicting no change", "least_change_taken_as_resolved": "7%"}, "dielectric constant κ": {"bar": "missed, with an error in a change of 37% (45% among films), against a bar of 15% and 90% for predicting no change", "least_change_taken_as_resolved": "57%"}, "Tauc gap": {"bar": "missed, with an error in a change of 23%, against a bar of 9% and 39% for predicting no change", "least_change_taken_as_resolved": "26%"}, "mean bond length": {"bar": "missed, with an error in a change of 2.7% among films, against a bar of 2% and 22% for predicting no change", "least_change_taken_as_resolved": "4%"}, "mean coordination number": {"bar": "missed, with an error in a change of 13% (15% among films), against a bar of 10% and 69% for predicting no change", "least_change_taken_as_resolved": "17%"}}}, "atoms_in_the_cell": {"Al": 26, "O": 63, "Si": 12}, "density_g_per_cm3": 2.924, "youngs_modulus_gpa": 127.932, "mean_coordination": 4.395, "mean_bond_length_angstrom": 1.76, "formation_energy_ev_per_atom": -3.075, "static_dielectric_constant": 6.733, "refractive_index": 1.627, "tauc_gap_ev": 6.039, "bulk_modulus_gpa": 97.674, "shear_modulus_gpa": 49.907, "electronic_dielectric_constant": 2.61, "hse06_gap_between_levels_at_gamma_ev": 5.27, "failures": [], "structure_from_the_learned_potential": {"cubic_cell_side_angstrom": 10.528, "positions_angstrom": {"Al": [[4.159, 10.202, 2.532], [4.36, 0.373, 5.182], [6.467, 0.449, 9.046], [6.77, 10.08, 3.67], [4.707, 4.666, 0.821], [1.578, 8.61, 9.907], [6.99, 5.829, 9.457], [3.648, 2.158, 9.966], [7.035, 1.208, 6.507], [9.991, 10.465, 4.806], [10.483, 2.941, 5.859], [5.883, 8.033, 7.643], [8.448, 8.05, 3.404], [0.658, 2.134, 8.618], [10.007, 5.47, 3.257], [3.17, 2.365, 2.589], [0.729, 5.942, 5.958], [7.396, 3.832, 2.673], [3.462, 6.683, 5.785], [10.333, 2.425, 2.926], [1.159, 5.847, 0.762], [5.028, 5.0, 3.44], [1.993, 4.429, 3.837], [9.283, 9.799, 0.164], [5.676, 7.859, 4.49], [4.7, 5.047, 8.305]], "O": [[6.3, 0.26, 5.248], [5.95, 0.247, 2.218], [1.216, 7.419, 8.737], [10.482, 1.356, 1.536], [5.377, 4.063, 6.87], [4.668, 9.388, 4.09], [3.916, 1.115, 3.584], [6.022, 4.72, 1.986], [7.415, 5.425, 6.393], [2.132, 5.215, 9.963], [8.488, 5.261, 8.821], [3.843, 3.425, 8.596], [3.574, 9.98, 6.504], [10.365, 7.299, 3.798], [9.366, 3.634, 6.976], [9.012, 8.546, 1.433], [2.451, 7.711, 3.227], [9.297, 9.027, 9.126], [0.877, 9.69, 4.143], [1.136, 2.311, 6.953], [5.627, 4.661, 9.865], [3.787, 3.111, 0.949], [10.037, 6.222, 0.443], [9.184, 3.842, 2.828], [1.513, 2.813, 3.167], [3.258, 6.004, 7.665], [4.035, 8.831, 1.466], [2.406, 5.278, 5.333], [4.632, 6.432, 4.287], [10.086, 0.807, 8.806], [3.889, 6.075, 1.569], [8.534, 6.331, 2.558], [1.909, 7.507, 0.758], [5.461, 1.301, 10.387], [5.672, 6.548, 8.499], [9.823, 10.01, 6.465], [4.241, 1.974, 5.965], [10.018, 1.728, 4.566], [6.684, 8.413, 3.061], [8.583, 9.884, 3.856], [2.867, 9.441, 9.164], [7.583, 7.91, 7.415], [6.471, 4.265, 4.256], [3.666, 3.941, 3.382], [0.182, 4.567, 4.783], [7.776, 0.206, 7.788], [1.816, 1.724, 10.012], [0.709, 5.216, 7.662], [6.035, 1.791, 7.875], [5.391, 9.602, 8.436], [9.725, 6.706, 6.287], [7.466, 2.677, 5.789], [7.388, 6.857, 0.223], [1.757, 7.542, 5.655], [7.296, 2.348, 1.766], [7.657, 0.258, 0.052], [3.772, 1.159, 8.429], [2.683, 0.732, 1.581], [10.427, 3.514, 9.397], [0.656, 9.881, 0.28], [1.102, 5.285, 2.443], [4.937, 7.726, 6.21], [7.573, 7.451, 4.927]], "Si": [[1.222, 8.138, 4.197], [8.746, 6.961, 1.01], [9.742, 4.439, 8.297], [1.274, 0.809, 0.763], [1.866, 5.982, 8.57], [3.198, 7.53, 1.791], [9.34, 10.167, 7.974], [8.165, 6.878, 6.337], [6.74, 4.087, 5.884], [6.61, 1.13, 1.036], [4.552, 2.448, 7.429], [3.776, 10.096, 8.06]]}}, "structure_relaxed_by_dft": {"cubic_cell_side_angstrom": 10.514, "positions_angstrom": {"Al": [[4.155, 10.191, 2.522], [4.343, 0.364, 5.169], [6.454, 0.443, 9.039], [6.777, 10.073, 3.668], [4.69, 4.659, 0.819], [1.552, 8.597, 9.879], [6.966, 5.814, 9.453], [3.638, 2.148, 9.958], [7.025, 1.191, 6.503], [9.987, 10.464, 4.803], [10.481, 2.946, 5.849], [5.869, 8.023, 7.636], [8.45, 8.045, 3.409], [0.669, 2.13, 8.599], [9.996, 5.469, 3.257], [3.167, 2.361, 2.586], [0.729, 5.938, 5.949], [7.397, 3.844, 2.66], [3.462, 6.677, 5.77], [10.318, 2.425, 2.919], [1.159, 5.843, 0.766], [5.032, 4.987, 3.443], [1.996, 4.427, 3.826], [9.268, 9.776, 0.181], [5.669, 7.856, 4.481], [4.685, 5.037, 8.292]], "O": [[6.288, 0.233, 5.252], [5.95, 0.262, 2.226], [1.203, 7.397, 8.716], [10.461, 1.351, 1.537], [5.372, 4.054, 6.862], [4.65, 9.368, 4.077], [3.914, 1.118, 3.579], [6.008, 4.709, 1.979], [7.41, 5.417, 6.387], [2.127, 5.198, 9.955], [8.465, 5.249, 8.817], [3.831, 3.42, 8.586], [3.536, 9.97, 6.485], [10.342, 7.307, 3.793], [9.346, 3.615, 6.966], [9.001, 8.526, 1.448], [2.447, 7.713, 3.209], [9.301, 9.003, 9.127], [0.891, 9.699, 4.137], [1.158, 2.327, 6.941], [5.617, 4.642, 9.85], [3.78, 3.102, 0.953], [10.019, 6.206, 0.448], [9.183, 3.843, 2.825], [1.512, 2.815, 3.154], [3.247, 5.989, 7.647], [4.041, 8.83, 1.442], [2.403, 5.276, 5.319], [4.631, 6.423, 4.276], [10.087, 0.802, 8.778], [3.875, 6.069, 1.554], [8.513, 6.314, 2.569], [1.9, 7.502, 0.744], [5.451, 1.297, 10.377], [5.657, 6.538, 8.489], [9.804, 9.982, 6.453], [4.249, 1.966, 5.951], [10.015, 1.737, 4.563], [6.686, 8.411, 3.056], [8.585, 9.882, 3.85], [2.846, 9.428, 9.149], [7.572, 7.903, 7.42], [6.478, 4.268, 4.247], [3.667, 3.933, 3.38], [0.178, 4.562, 4.783], [7.766, 0.198, 7.791], [1.813, 1.722, 9.998], [0.697, 5.199, 7.651], [6.033, 1.789, 7.871], [5.37, 9.59, 8.416], [9.713, 6.7, 6.281], [7.454, 2.655, 5.771], [7.361, 6.845, 0.234], [1.755, 7.536, 5.642], [7.308, 2.361, 1.748], [7.65, 0.25, 0.058], [3.767, 1.159, 8.419], [2.685, 0.727, 1.575], [10.403, 3.495, 9.39], [0.649, 9.863, 0.283], [1.105, 5.292, 2.448], [4.927, 7.721, 6.202], [7.559, 7.451, 4.928]], "Si": [[1.225, 8.141, 4.187], [8.725, 6.943, 1.018], [9.718, 4.424, 8.289], [1.27, 0.805, 0.762], [1.859, 5.961, 8.558], [3.196, 7.531, 1.77], [9.33, 10.14, 7.967], [8.153, 6.873, 6.335], [6.74, 4.075, 5.876], [6.608, 1.136, 1.037], [4.548, 2.446, 7.419], [3.753, 10.082, 8.042]]}}, "run_times": ["melt and quench on the learned potential PET-MAD-S 1.6, 3 runs (101 atoms): 3,037 to 3,543 s each on 4 vCPUs (Intel Xeon).", "r²SCAN+rVV10 relaxation in VASP, 6 runs (96 to 101 atoms): 152 to 257 s each on 16 vCPUs (AMD EPYC, Intel Xeon).", "r²SCAN response to a field in VASP, 4 runs (96 to 101 atoms): 457 to 844 s each on 16 vCPUs (AMD EPYC, Intel Xeon).", "r²SCAN+rVV10 force constants in VASP, 4 runs (96 to 101 atoms): 263 to 536 s each on 16 vCPUs (AMD EPYC).", "r²SCAN+rVV10 elastic constants in VASP, 6 runs (96 to 101 atoms): 475 to 1,130 s each on 16 vCPUs (AMD EPYC).", "HSE06 levels in VASP, 4 runs (96 to 101 atoms): 110 to 150 s each on 16 vCPUs (AMD EPYC).", "r²SCAN optical spectrum in VASP, 4 runs (96 to 101 atoms): 323 to 640 s each on 16 vCPUs (AMD EPYC, Intel Xeon).", "r²SCAN response to a field in VASP (again, by damped steps, as the Born charges had missed their sum rule) (101 atoms): 939 s on 16 vCPUs (Intel Xeon).", "melt and quench on the learned potential PET-MAD-S 1.6 (with VASP's single points, to correct its pressure), 3 runs (96 to 101 atoms): 6,021 to 6,425 s each on 4 vCPUs (AMD EPYC)."]}